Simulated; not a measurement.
{"formula": "Ce4TiO4S4", "space_group": "C2/m", "property": "plasma frequency and Fermi velocity", "method": {"name": "r²SCAN", "program": "The DFT code and BoltzTraP2 26.3.1", "known_error": "In our tests on 28 metals, its plasma frequencies missed the measured ones by 13% in the median and were mostly too high, most of all in the magnets Fe and FeSn, at 1.7 and 2.6 times the measured."}, "notes": ["BoltzTraP2 interpolated the bands from 595 irreducible k-points. The sums over the Fermi surface are at 300 K, without spin–orbit coupling, averaged over magnetic domains. The plasma frequency is Drude's, unscreened. All electrons are taken to have one mean free path λ, which isn't calculated. Correlations that make electrons heavier are left out.", "These are the figures of the magnetic order that is given, and can change much with that order.", "Where Ce's 4f states lie at the Fermi level, their correlation can make the real velocity and plasma frequency far lower.", "The remaining notes are on the crystal's structure and ground state.", "r²SCAN leaves the 4f electron of trivalent Ce at the Fermi level, which can make an insulator a metal. A partly filled 4f shell has several states in r²SCAN, and a calculation can end in one that is up to 0.1 eV per atom above the lowest.", "r²SCAN can give a metal moments that are too large, or that the real one lacks, and can choose the wrong order."], "caution": "Some of these results are doubtful; see the notes after them.", "structure": {"cell": {"a": 15.924, "b": 3.79, "c": 9.757, "beta": 119.08}, "sites": [["Ce", "4i", 0.2244, 0, 0.3161], ["Ce", "4i", 0.4821, 0, 0.6736], ["Ti", "2a", 0, 0, 0], ["O", "4i", 0.0462, 0, 0.2209], ["O", "4i", 0.3181, 0, 0.5911], ["S", "4i", 0.1165, 0, 0.6248], ["S", "4i", 0.3846, 0, 0.9721]], "relaxed_in": "r²SCAN", "starting_structure": "a calculated one, made by putting other elements into a structure from the Materials Project or the Crystallography Open Database and relaxing it with the learned potential PET-OMat"}, "values": {"plasma_frequency_eV": 0.49, "rms_fermi_velocity_1e5_m_per_s": 0.5, "resistivity_times_mean_free_path_1e-16_ohm_m2": 130, "lowest_plasma_frequency_eV": 0.19, "highest_plasma_frequency_eV": 0.75, "resistivity_times_mean_free_path_along_best_axis_1e-16_ohm_m2": 71.3, "resistivity_times_mean_free_path_along_worst_axis_1e-16_ohm_m2": 582}, "ground_state": {"method": "r²SCAN", "program": "dft", "energy_above_hull_meV_per_atom": 32, "magnetic_order": "antiferromagnetic", "kind_of_order_is_decided_in_this_method": false}, "notes_on_the_results": {"notes": ["The plasma frequency is 0.75 eV along b, 0.35 at 5° from c and 0.19 at 5° from the normal to the bc plane, with a root mean square of 0.49. On their own k-mesh, these sums have 0.71 states per eV and atom at the Fermi level.", "The resistivity times λ is 71.3 × 10⁻¹⁶ Ω m² along b, 136 at 3° from c and 582 at 3° from the normal to the bc plane, with a harmonic mean of 130.", "A plasma frequency under 0.2 eV may be mostly the k-mesh's noise.", "The remaining notes are on the crystal's structure and ground state.", "The magnetic order is undecided, since the lowest states are too close to rank with confidence.", "In its magnetic order, a distortion shifts atoms by up to 0.02 Å, which is averaged out in the structure that is given.", "The ground state's Fermi level lies about 0.2 eV below a gap of about 0.3 eV, with 2 holes between them for every 26 atoms."]}, "run_times": {"this_property": ["r²SCAN single point with band energies, 5 runs (26 atoms, 200 k-points, spin-polarised): from 1.9 min (bands at 218 k-points) to 9.0 min (bands at 320 k-points) on 16 vCPUs, summing to 30 min.", "BoltzTraP2, band interpolation and Boltzmann transport, 3 runs (26 atoms, 10 bands): from 3 s (88 irreducible k-points) to 4 s (595 irreducible k-points) on 4 vCPUs, summing to 10 s.", "Together these used 8.0 vCPU-hours."]}}